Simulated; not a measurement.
{"formula": "CdBeSe2", "space_group": "Cm", "property": "lattice thermal conductivity", "of": {"temperature_K": 300}, "method": {"name": "the phonons' Boltzmann equation with three-phonon, four-phonon and isotope scattering, and wave-like tunnelling between branches, on forces from r²SCAN", "program": "The DFT code, phono3py 4.13 and FourPhonon 1.3, with our own scripts for the force constants", "known_error": "In our test of r²SCAN near 300 K on 44 crystals that are bonded in three dimensions, it lay typically 13% above single crystals' measured values and 50% above polycrystals', and one in ten was off by a factor of 2."}, "notes": ["Cd and Be are ordered here on sites with like surroundings, over which a real sample may mix them at random. The conductivity is the ordered model's. Scattering by disorder is left out, so the disordered alloy's may be several times lower, above all where it mixes unlike masses.", "The conductivity is a mean over directions, for the perfect lattice as it is at 0 K, whether or not that survives to this temperature.", "The force constants were fitted to the forces in 178 randomly displaced supercells, with Born charges found by perturbation theory with r²SCAN.", "The strongest bonds set the cubic forces' share, which says little of a loosely held atom.", "The carriers' medians are weighted by the heat that each mode carries, and that of the free path needn't be the product of the other two. These medians follow whichever modes still carry the heat, so more scattering can raise them.", "Branches are counted from the lowest at each wavevector.", "The phonons' mesh has 1,350 wavevectors, and a listed mode's share of the heat is that of all its equivalent wavevectors together. The modes nearest Γ also stand for the longer waves that the mesh misses, so their shares, and those of the lowest frequencies, depend on the mesh.", "Tunnelling between branches is in the conductivity, and is left out of the shares of the heat and of the medians.", "The grains' walls are taken to scatter every phonon. The values by axis within one grain include tunnelling.", "An element's sites are numbered in the order in which the structure lists them.", "Wavevectors q are in the reciprocal axes of the conventional cell.", "The remaining notes are on the crystal's structure and ground state.", "The gap in r²SCAN is typically 20 to 30% too narrow, by our tests."], "structure": {"cell": {"a": 13.064, "b": 3.915, "c": 7.059, "beta": 98.6}, "sites": [["Cd", "2a", 0, 0, 0], ["Cd", "2a", 0.2383, 0, 0.7205], ["Be", "2a", 0.4878, 0, 0.471], ["Be", "2a", 0.7481, 0, 0.2425], ["Se", "2a", 0.2039, 0, 0.0798], ["Se", "2a", 0.4415, 0, 0.7605], ["Se", "2a", 0.6611, 0, 0.4945], ["Se", "2a", 0.9221, 0, 0.3238]], "relaxed_in": "r²SCAN", "starting_structure": "a calculated one from the Alexandria database"}, "values": {"conductivity_W_per_m_K": 6.6, "conductivity_by_axis_W_per_m_K": {"a": 5.6, "b": 7.8, "c": 6.5}, "isotopically_pure_conductivity_W_per_m_K": 6.8, "conductivity_in_100_nm_grains_W_per_m_K": 3.2, "conductivity_by_axis_within_one_100_nm_grain_W_per_m_K": {"a": 2.1, "b": 4.6, "c": 3.1}, "frequency_below_which_heat_is_carried_in_100_nm_grains_cm-1": {"50%": 51, "90%": 139}, "percent_of_heat_by_the_lowest_three_branches_in_100_nm_grains": 53, "lattice_thermal_diffusivity_mm2_per_s": 4.0, "isochoric_heat_capacity_MJ_per_m3_K": 1.66, "heat_carriers": {"median_free_path_nm": 120, "median_speed_km_per_s": 2.1, "median_lifetime_ps": 54, "percent_of_heat_capacity_that_carries_half_the_heat": 0.61}, "frequency_below_which_heat_is_carried_cm-1": {"50%": 33, "90%": 104}, "percent_of_heat_by_frequency_cm-1": {"0 to 20": 21, "20 to 40": 39, "40 to 60": 17, "60 to 80": 7, "80 to 100": 4, "100 to 120": 3, "120 to 140": 2, "over 140": 5}, "percent_of_heat_by_branch": {"1": 27, "2": 27, "3": 19, "4": 6, "5": 4, "6": 2, "7 to 24": 14}, "modes_that_carry_the_most_heat": [{"branch": 3, "at": "q = (0, 0, 1/9)", "equivalent_wavevectors": 2, "frequency_cm-1": 24, "speed_km_per_s": 4.6, "lifetime_ps": 140, "percent_of_heat": 2.8}, {"branch": 3, "at": "q = (1/5, 0, 0)", "equivalent_wavevectors": 2, "frequency_cm-1": 25, "speed_km_per_s": 4.6, "lifetime_ps": 140, "percent_of_heat": 2.7}, {"branch": 2, "at": "q = (1/5, 0, 0)", "equivalent_wavevectors": 2, "frequency_cm-1": 12, "speed_km_per_s": 2.3, "lifetime_ps": 530, "percent_of_heat": 2.6}, {"branch": 3, "at": "q = (0, 1/15, 0)", "equivalent_wavevectors": 2, "frequency_cm-1": 24, "speed_km_per_s": 4.0, "lifetime_ps": 130, "percent_of_heat": 2.3}, {"branch": 1, "at": "q = (1/5, 1/15, 0)", "equivalent_wavevectors": 4, "frequency_cm-1": 16, "speed_km_per_s": 2.4, "lifetime_ps": 210, "percent_of_heat": 2.1}, {"branch": 1, "at": "q = (0, 0, 1/9)", "equivalent_wavevectors": 2, "frequency_cm-1": 12, "speed_km_per_s": 2.4, "lifetime_ps": 370, "percent_of_heat": 2.1}, {"branch": 3, "at": "q = (1/5, 1/15, 0)", "equivalent_wavevectors": 4, "frequency_cm-1": 31, "speed_km_per_s": 3.8, "lifetime_ps": 73, "percent_of_heat": 1.8}, {"branch": 1, "at": "q = (1/5, 0, 0)", "equivalent_wavevectors": 2, "frequency_cm-1": 11, "speed_km_per_s": 2.1, "lifetime_ps": 410, "percent_of_heat": 1.7}], "heat_capacity_weighted_anharmonic_linewidth_percent_of_frequency": 1.1, "cubic_forces_at_classical_thermal_displacements_percent_of_harmonic": 20, "four_phonon_percent_of_heat_carrying_phonons_scattering": 13, "tunnelling_percent_of_conductivity": 1}, "ground_state": {"method": "r²SCAN", "program": "dft", "energy_above_hull_meV_per_atom": 55, "magnetic_order": "none"}, "notes_on_the_results": {"notes": ["The conductivity would be 17% higher without four-phonon scattering, and 1% lower in the relaxation-time approximation.", "Our own correction for the longest sound waves, which phono3py's mesh samples poorly, gives 14% of the conductivity.", "By the fitted force constants, the lowest optical mode at Γ is 40 cm⁻¹, moving the atoms mostly along b, with 68% of its kinetic energy on Cd (38% on Cd1 and 29% on Cd2) and 32% on Se (17% on Se2 and 12% on Se3); and the lowest mode of the waves that double the cell, at the zone-boundary point q = (1, 0, 0), is 35 cm⁻¹, moving the atoms mostly along b, with 63% of its kinetic energy on Cd (58% on Cd1) and 36% on Se (30% on Se2). Under 40 cm⁻¹ the fit can be off by tens of cm⁻¹, and can hide a weak instability. A mode can be low because its atoms are heavy, so these shares needn't show which atom is held most loosely.", "A separate calculation of its harmonic spectrum, by frozen waves, found no imaginary mode at its own wavevectors."]}, "run_times": {"this_property": ["Drawing of randomly displaced supercells: 1 s on 4 vCPUs (Intel Xeon).", "r²SCAN single point, 90 runs: from 8 s (40 atoms, 2×2×2 k-mesh) to 72 s (40 atoms, 3×3×3 k-mesh) on 16 vCPUs, summing to 21 min.", "r²SCAN single point, 92 runs: from 11 s (24 atoms, 2×2×2 k-mesh) to 36 s (32 atoms, 12 k-points) on 4 vCPUs (AMD EPYC), summing to 32 min.", "r²SCAN DFPT permittivity and Born charges with their ground state (8 atoms, 80 k-points, 270-point k-mesh for the density and further k-points of its own for the field's response): 53 s on 16 vCPUs (AMD EPYC).", "phono3py and FourPhonon, phonon Boltzmann transport with three-phonon scattering and randomly sampled four-phonon processes, after a fit of force constants to given forces (8 atoms, 1,350 three-phonon q-points): 8.4 min on 16 vCPUs (AMD EPYC).", "Together these used 10 vCPU-hours."]}}